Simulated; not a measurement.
{"formula": "Sr2CoIrSi2", "space_group": "P-4m2", "property": "relaxed structure and formation energy", "method": {"name": "r²SCAN+rVV10", "program": "dft", "known_error": "On layered crystals in our tests, it missed measured formation enthalpies by 0.08 eV per atom and volumes by 1.9% on average. Its competing phases and elements may have used any of our builds. Put on one zero, their energies agreed within 0.13 meV per atom in nine of ten, but about one magnetic run in fifty ended in another state."}, "notes": ["A learned potential took the relaxation's first steps, and DFT finished it. No distortion of lower symmetry was looked for, except any that an order of spins or orbitals brings, so the crystal may be unstable against one.", "The values with spin–orbit coupling rest on a further run, with no atom moved. All the others leave it out.", "The hull is built from a list of measured and predicted phases of these elements, in the same method. Most of those were relaxed by a learned potential and then loosely by DFT, which in a few left the potential's cell as it was.", "In our tests the cohesive energies of 22 transition metals missed by 0.4 eV per atom on average, and a compound carries its elements' errors in proportion.", "The states at the Fermi level are averaged over about 0.1 eV.", "Our list of phases has no other structure of this formula, so none was compared.", "r²SCAN puts the magnetic metals Cr, Fe and Co too low in energy beside many of their compounds, so one that has been made can seem unstable, most of all where that element is among its competing phases. In our tests, the formation energies of CoSb, Co₂P, Zr₂Co, HfCo₂, FeGe, FeSi and Cr₃Si lay about 0.1 to 0.2 eV per atom above measured ones, but those of Pt's alloys with Cr or Fe (CrPt₃, FePt, FePt₃ and Fe₃Pt) lay about as far below."], "caution": "Some of these results are doubtful; see the notes after them.", "structure": {"cell": {"a": 3.985, "c": 8.863}, "sites": [["Sr", "2g", 0, 0.5, 0.3051], ["Co", "1a", 0, 0, 0], ["Ir", "1b", 0.5, 0.5, 0], ["Si", "2g", 0, 0.5, 0.8648]], "relaxed_in": "r²SCAN+rVV10", "before_relaxation": {"source": "a calculated one from the Open Quantum Materials Database", "space_group": "P-4m2", "cell": {"a": 4.034, "c": 8.524}, "sites": [["Sr", "2g", 0, 0.5, 0.3131], ["Co", "1a", 0, 0, 0], ["Ir", "1b", 0.5, 0.5, 0], ["Si", "2g", 0, 0.5, 0.8575]]}}, "values": {"formation_energy_eV_per_atom": -0.61, "energy_above_hull_meV_per_atom": 10, "cohesive_energy_eV_per_atom": 4.96, "band_gap_eV": 0.0, "states_at_fermi_level_per_eV_per_atom": 0.46, "unenhanced_sommerfeld_coefficient_mJ_per_K2_per_mol_of_atoms": 1.09, "density_g_per_cm3": 5.69, "volume_Å3_per_atom": 23.45, "magnetic_order": "none", "formation_energy_with_spin_orbit_eV_per_atom": -0.604, "band_gap_with_spin_orbit_eV": 0.0, "states_at_fermi_level_with_spin_orbit_per_eV_per_atom": 0.47, "dimensions_of_bonding": 2, "is_polar": false, "nearest_neighbours_Å": {"Co–Si": 2.33, "Ir–Si": 2.33, "Sr–Si": 3.19}, "neighbours": {"Sr": "4 Si at 3.19 Å, 2 Co at 3.36 Å, 2 Ir at 3.36 Å and 4 Sr at 3.98 Å [1 more Si at 3.90 Å]", "Co": "4 Si at 2.33 Å, 4 Ir at 2.82 Å and 4 Sr at 3.36 Å", "Ir": "4 Si at 2.33 Å, 4 Co at 2.82 Å and 4 Sr at 3.36 Å", "Si": "2 Co at 2.33 Å, 2 Ir at 2.33 Å and 4 Sr at 3.19 Å"}, "shortest_distances_of_other_pairs_Å": {"Si–Si": 3.7, "Co–Co": 3.98, "Ir–Ir": 3.98}, "lowest_mixture_of_other_formulas": [{"formula": "SrIr2Si2", "space_group": "I4/mmm", "share_of_atoms": 0.417, "formation_energy_eV_per_atom": -0.948, "structure_is_by_analogy": true}, {"formula": "Sr2Si", "space_group": "Pnma", "share_of_atoms": 0.25, "formation_energy_eV_per_atom": -0.48, "structure_is_from": "the Materials Project"}, {"formula": "SrCoSi", "space_group": "P4/nmm", "share_of_atoms": 0.25, "formation_energy_eV_per_atom": -0.421, "structure_is_by_analogy": true}, {"formula": "Co", "share_of_atoms": 0.083}], "energy_above_that_mixture_meV_per_atom": 10}, "notes_on_the_results": {"notes": ["The strongest bonds, judged by their lengths, form layers, and the shortest contact between those is Sr–Sr at 4.46 Å.", "The formation energy is relative to fcc Sr (ferromagnetic in r²SCAN+rVV10, unlike the real metal; the moments lower that metal by about 8 meV per Sr atom), ferromagnetic fcc Co (lower in r²SCAN+rVV10 than its usual form), fcc Ir and diamond Si.", "No lower state came from starting with parallel or opposed spins.", "The Sr–Sr contact of 4.46 Å isn't counted as a bond, but is at most 5% longer than the bonds in Sr metal, so the crystal's bonding may well be three-dimensional after all."]}, "run_times": {"relaxation_and_ground_state": ["The learned potential PET-OMat, first guess at the structure, which DFT may not use (6 atoms): 12 s on 4 vCPUs (AMD EPYC).", "r²SCAN+rVV10 single point, 8 runs: from 7 s (6 atoms, 256 k-points, light settings) to 49 s (12 atoms, 128 k-points, spin-polarised, light settings) on 4 vCPUs (AMD EPYC), summing to 3.0 min.", "r²SCAN+rVV10 single point (12 atoms, 128 k-points, spin-polarised, light settings): 16 s on 16 vCPUs (AMD EPYC).", "r²SCAN+rVV10 relaxation, 2 runs (6 atoms, 294 k-points): 16 s (3 steps) and 29 s (6 steps) on 4 vCPUs (AMD EPYC).", "r²SCAN+rVV10 relaxation (6 atoms, 648 k-points, 5 steps): 14 s on 16 vCPUs (AMD EPYC).", "r²SCAN+rVV10 single point with band energies (6 atoms, 294 k-points, bands at 160 k-points): 7 s on 16 vCPUs (AMD EPYC).", "r²SCAN+rVV10 single point with density of states (6 atoms, 128 k-points, 1,024-point k-mesh for the density of states): 18 s on 4 vCPUs (AMD EPYC).", "r²SCAN+rVV10+SOC single point with density of states (6 atoms, 128 k-points, 1,024-point k-mesh for the density of states): 19 s on 16 vCPUs (AMD EPYC).", "Together these used 32 vCPU-minutes."]}}